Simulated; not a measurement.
{"series": "Layers of Sc*, on the faces of conductors", "what_changes": "the face", "about": "These values are gathered from the members' own records, and the series may have further members that aren't given here. A pair of members is compared in the methods that have both. The methods disagree on it if two put it in opposite orders, each by more than any stated margin, and it's otherwise too close to tell if one is within that margin. Signs are counted likewise. A percentage is null where the mean size is within the margin. Agreement between methods doesn't show that they're right.", "quantities": [{"quantity": "the rise in the mean energy of a copy from a lone one to 5 a nm², with the layer's energy taken as linear between the calculated counts, in eV", "methods_and_checks": ["Plane-wave PAW DFT. rev-vdW-DF2 made the structures and vibrations, from starts that learned potentials proposed, and r²SCAN+rVV10, optB88-vdW and RPBE are single points on those structures. optB88-vdW is close kin to rev-vdW-DF2, so their agreement shows little. RPBE has no dispersion, so it binds large fragments too weakly, to the slab and to each other. A star marks what is adsorbed. Energies are electronic, with no zero-point energy unless they say so. PET-MAD ran with D3 dispersion. Each layer is the lowest that was found with every copy whole and touching the slab, and with no atom of the slab over about 1.8 Å from its site. It has to repeat with the cell, so an order that doesn't fit is missed. Copies may not come within bonding distance, of about 1.25 single bonds, except by metal, Si or B atoms, or as bare P. Nothing here tests a layer against breaking up, or against a compound of the film. Against the 7 densest layers seen in vacuum on Ru and Rh, the mean absolute error was 0.10 of a layer (17% of the mean size) in rev-vdW-DF2, 0.14 (23%) in r²SCAN+rVV10, 0.10 (17%) in optB88-vdW and 0.08 (14%) in RPBE. Ours end where one more molecule binds by under 30 kT, partly at assumed temperatures, and Cl's and Br's were 56% and 31% too dense in rev-vdW-DF2, though slow sticking may limit the measured ones. Against 2 measured falls of binding with coverage on Ru, the mean absolute error was 0.18 eV (41% of the mean size) in rev-vdW-DF2, 0.15 (34%) in r²SCAN+rVV10, 0.18 (40%) in optB88-vdW and 0.07 (16%) in RPBE. So rev-vdW-DF2 met our pass mark (20% in the layers, and 0.2 eV and 50% in the falls). No measured case was of a large ligand, or on Mo or a compound."], "members": [{"member": "Al₃Sc(111)", "note": "Its own record lists doubts.", "rev-vdW-DF2": -0.18, "r²SCAN+rVV10": -0.22, "optB88-vdW": -0.17, "RPBE": -0.19}, {"member": "ScSi(010)", "note": "Its own record lists doubts.", "rev-vdW-DF2": -0.92, "r²SCAN+rVV10": -0.98, "optB88-vdW": -0.89, "RPBE": -0.95}], "agreement": {"margin": 0.03, "all methods but RPBE": {"on_each_member's_sign": {"agree": 2, "disagree": 0}, "on_each_pair's_order": {"agree": 1, "disagree": 0}}, "all methods": {"on_each_member's_sign": {"agree": 2, "disagree": 0}, "on_each_pair's_order": {"agree": 1, "disagree": 0}}, "r²SCAN+rVV10 against rev-vdW-DF2": {"on_each_member's_sign": {"agree": 2, "disagree": 0}, "on_each_pair's_order": {"agree": 1, "disagree": 0}, "mean_difference": -0.05, "mean_absolute_difference_as_percent_of_the_mean_size": 9.1, "mean_absolute_difference_in_changes_between_members_as_percent_of_their_mean_size": 2.7}, "optB88-vdW against rev-vdW-DF2": {"on_each_member's_sign": {"agree": 2, "disagree": 0}, "on_each_pair's_order": {"agree": 1, "disagree": 0}, "mean_difference": 0.02, "mean_absolute_difference_as_percent_of_the_mean_size": 3.6, "mean_absolute_difference_in_changes_between_members_as_percent_of_their_mean_size": 2.7}, "RPBE against rev-vdW-DF2": {"on_each_member's_sign": {"agree": 2, "disagree": 0}, "on_each_pair's_order": {"agree": 1, "disagree": 0}, "mean_difference": -0.02, "mean_absolute_difference_as_percent_of_the_mean_size": 3.6, "mean_absolute_difference_in_changes_between_members_as_percent_of_their_mean_size": 2.7}}}]}